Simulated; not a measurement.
{"fragment": "SiHCl2", "formula": "SiHCl2", "covered_by": "W*, 23 in the cell, or 18.5 a nm²", "face": "tetragonal WSi₂(112)", "about": "Part of a network of reactions for the thermal atomic layer deposition of WSi2 on itself. The slab was cut from the crystal at rev-vdW-DF2's lattice (a = 3.226, c = 7.858 Å), and is 8.4 Å thick, with its lowest 57% of atoms held and Si outermost. In rev-vdW-DF2 it had the lowest surface energy of 19 endings of 9 low-index faces that aren't polar, each in its smallest cell, at chemical potentials midway between those of the film's equilibria with its two neighbouring solids. In rev-vdW-DF2's tests of this slab with Cl, CO and an adatom, a finer k-mesh than the energies' moved an energy of adsorption by up to 0.005 eV (0.3%), a wider cell (where the site was the same) by 0.04 eV (2.4%), and more held layers by 0.09 eV (5.5%), where the percentages are of those energies' mean size. Its outer atoms shift off their symmetric places, in patterns that lie within 0.02 eV a cell of one another. The film is taken to be this form of the crystal, though it may grow in another, or be amorphous.", "method": "Plane-wave PAW DFT in our DFT code. rev-vdW-DF2 made the structures and vibrations, from starts that learned potentials proposed, and r²SCAN+rVV10, optB88-vdW and RPBE are single points on those structures. optB88-vdW is close kin to rev-vdW-DF2, so their agreement shows little. RPBE has no dispersion, so it binds large fragments too weakly, to the slab and to each other. A star marks what is adsorbed. Energies are electronic, with no zero-point energy unless they say so. PET-MAD ran with D3 dispersion. The slab is W24Si60, with its lowest 48 atoms held, in a cell of 1.24 nm² by 27.5 Å, with a dipole correction. Its k-mesh is 2×2 shifted for structures and 3×3 for energies, which are extrapolated from a Gaussian smearing of 0.2 eV. Each energy had a search for lower electronic states. rev-vdW-DF2's also tested for a magnet, and the other methods have spin only where it found one. In a bond or a structure the slab's atoms are marked (s) and the layer's (l), and z is from the slab's highest atom under the layer alone. Atoms count as bonded within 1.22 times the sum of their covalent radii plus 0.1 Å, and hollows of different stacking aren't told apart. The layer serves as the surface. Its atoms stay near their places in the lowest arrangement found in which all touch the slab, and none of the slab's moves by over about 1.8 Å. Each energy is taken against that layer alone. Whatever the equation names is added to the whole layer. Whether such a layer would form, or last at a process's temperature, isn't tested here.", "the_layer_alone_in_rev-vdW-DF2": {"copies_by_their_bonds": {"W to 1 Si": 8, "W to 5 Si and 2 W": 5, "W to 2 Si": 4, "W to 3 Si and 1 W": 3, "W to 2 Si and 1 W": 2, "W to 5 Si and 1 W": 1}, "contacts_of_bonding_length_between_copies": {"W–W": 73}}, "known_errors": ["Against 9 binding energies of H, O and small molecules on Ru, Rh and Ir, derived from measurements, the mean absolute error was 0.33 eV (29% of the mean size) in rev-vdW-DF2, 0.49 (43%) in r²SCAN+rVV10, 0.33 (29%) in optB88-vdW and 0.29 (25%) in RPBE. In rev-vdW-DF2, all of them were too strong. RPBE's error is mostly that of NH₃ and two alkanes, which it binds too weakly or not at all. In rev-vdW-DF2, 7 differences between them of over 0.2 eV (0.61 on average) were 25% off, and 100% had the right sign. So rev-vdW-DF2 missed our pass mark (0.2 eV and 25%, with differences under 50% off and 85% right in sign). Trends between faces are barely tested. No measured case had a halogen, a precursor or a large ligand, or was on Mo or a compound.", "That check is of clean faces. Among spectators only two values were checked, water's binding among O on Ru and CO's barrier to burning among O on Rh (with 0.44 of a layer, against the measured 0.5), and the mean absolute error was 0.18 eV (20% of the mean size) in rev-vdW-DF2, 0.33 (37%) in r²SCAN+rVV10, 0.18 (21%) in optB88-vdW and 0.27 (30%) in RPBE. These are too few for a pass.", "A lower arrangement may exist. A fragment that is no step's reactant has seldom had such a start.", "Of 161 random states and tops on covered faces, a search twice as long from another seed found one lower by over 0.1 eV for 29 (18%), by 1.12 eV at most, and only a higher one for 25. It found one for 1 of the 2 that had none.", "In 14 random cases with no spin in the narrower cells, VASP's r²SCAN+rVV10 gave the saddles' heights over their two ends within 0.008 eV of this program's on average (1.0% of their mean size), and 0.04 eV at worst."], "search": "The learned potential PET-MAD relaxed 112 starts, and then 64 changes to the lowest. Another learned potential relaxed the lowest again, with more starts. DFT relaxed 1 of the proposed structures.", "run_times": ["a search for a fragment's layers with the learned potential PET-MAD (112 atoms): 5,081 s on 16 vCPUs (AMD EPYC).", "anneals by molecular dynamics, and relaxations with a learned potential, and not DFT (107 atoms): 39 s on one shared H100.", "relaxations with a learned potential, and not DFT, 2 runs (107 to 111 atoms): 2 to 28 s each on one shared H100.", "rev-vdW-DF2 relaxation of a slab in our DFT code, 5 runs (107 to 111 atoms): 163 to 504 s each on 16 vCPUs (AMD EPYC).", "rev-vdW-DF2 single point on a slab in our DFT code, with a search for lower electronic states, 3 runs (107 atoms): 27 to 498 s each on 16 vCPUs (AMD EPYC).", "a search for a fragment's poses with the learned potential PET-MAD (111 atoms): 1,155 s on 16 vCPUs (Intel Xeon).", "r²SCAN+rVV10 single point on a slab in our DFT code, with a search for lower electronic states (107 atoms): 396 s on 16 vCPUs (Intel Xeon).", "optB88-vdW single point on a slab in our DFT code, with a search for lower electronic states (107 atoms): 53 s on 16 vCPUs (AMD EPYC).", "RPBE single point on a slab in our DFT code, with a search for lower electronic states (107 atoms): 47 s on 16 vCPUs (AMD EPYC)."]}